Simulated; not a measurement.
{"formula": "LaP", "space_group": "Fm-3m", "property": "relaxed structure and ground state", "method": {"name": "r²SCAN", "program": "ABINIT 10.8.3", "in_general": "The crystal is relaxed with density functional theory in ABINIT, a plane-wave PAW code, using r²SCAN, a meta-GGA functional, with spin. DFT starts from a learned potential's guess (PET-MAD or PET-OMat) where that lies near the starting structure, and from the starting structure too where the guess goes far. A few collinear magnetic orders are tried wherever a moment survives, and the relaxation keeps the starting symmetry unless such an order lowers it. All this is at 0 K, for perfectly ordered crystals, without zero-point energy, spin–orbit coupling, a Hubbard U or long-range dispersion forces. ABINIT's PAW files are the JTH set, which was made with PBE."}, "values": {"volume_Å3_per_atom": 28.03, "density_g_per_cm3": 5.03, "formation_energy_eV_per_atom": -1.818, "band_gap_eV": 0.09, "least_direct_gap_eV": 0.34, "magnetic_order": "none"}, "structure": {"cell": {"a": 6.075}, "sites": [["La", "4a", 0, 0, 0], ["P", "4b", 0.5, 0.5, 0.5]], "relaxed_in": "r²SCAN", "starting_structure": "a measured one from the Crystallography Open Database", "before_relaxation": {"space_group": "Fm-3m", "cell": {"a": 6.025}, "sites": [["La", "4a", 0, 0, 0], ["P", "4b", 0.5, 0.5, 0.5]]}}, "measured": ["Measured at an unlisted temperature: a = 6.025 Å (Meng and Ren, Journal of Solid State Chemistry 95, 346, 1991; COD 1538844). The relaxed volume is 2.5% larger."], "notes_on_the_results": {"notes": ["Relaxed LaP: space group Fm-3m, 2 atoms in the primitive cell, 28.03 Å³ per atom, 5.03 g/cm³", "Neighbours: La has 6 P at 3.04 Å [LaP₆ octahedron]. P has 6 La at 3.04 Å.", "Formation energy: −1.818 eV per atom, from double hcp La (space group P6_3/mmc) and black P (space group Cmce; measured enthalpies usually start from red P or else from white P, which lies higher).", "Magnetism: no moments. No lower state came from starting with parallel spins.", "Band gap (r²SCAN): 0.09 eV, indirect, from Γ to X. The least direct gap is 0.34 eV, at X."]}, "run_times": {"this_calculation": ["ABINIT, r²SCAN single point, 3 runs (2 atoms, light settings): from 27 s (9×9×9 k-mesh) to 44 s (9×9×9 k-mesh, spin-polarised) on 16 vCPUs (Intel Xeon), summing to 1.7 min.", "The learned potential PET-OMat, finite-difference Hessian to precondition DFT's relaxation, 3 runs (2 atoms): 5 s each on 4 vCPUs (AMD EPYC), summing to 15 s.", "ABINIT, r²SCAN relaxation, 3 runs (2 atoms, 3 steps): from 58 s (6×6×6 k-mesh) to 1.7 min (2,000 k-points) on 16 vCPUs (Intel Xeon), summing to 4.2 min.", "ABINIT, r²SCAN single point with band energies (2 atoms, 9×9×9 k-mesh, bands at 88 k-points): 45 s on 16 vCPUs (Intel Xeon).", "Together these used 1.8 vCPU-hours."]}}